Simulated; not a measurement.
{"formula": "YNbO4", "space_group": "I4_1/a", "property": "orbital make-up of the electronic states", "method": {"name": "r²SCAN, with Löwdin's projections of the states", "program": "our DFT code", "known_error": "In our tests on 61 crystals, our DFT code and VASP agreed within 0.05 eV on a centre and 1 point on a share nine times in ten, but another choice of orbitals often changes a share by 10 to 60% of itself, and typically moves a centre by 0.1 eV, or by 0.3 for an early metal's d and 0.7 for a metal's p."}, "notes": ["Our DFT code projects the states on free atoms' orbitals, made orthogonal by Löwdin's method, and our own script averages over energy, so counts and shares are approximate.", "A shell's centre is the mean energy of the middle 80% of its filled states, over all its element's atoms, and its marks are the means around their 10% and 90% points. Its count includes its share of the bonds, so a formally empty shell has one too.", "What a shell has below the lowest energy that is counted, as in the 2s bands of N, O and F, is left out, so its count can be short.", "Energies are from the valence-band top, and states are counted down to −12 eV. A shell may have gaps between its marks, so its centre is a mean and needn't be a level. Weight in a distant band can pull a mark far out, and the centre too.", "The shares of the highest filled and the lowest empty state are means over any states that are degenerate with them. Those within 0.3 eV can differ, since a flatter band nearby can outweigh that state.", "The rest of the states lies in shells that aren't named, such as most elements' outer s, or in no orbital, as between the atoms. Most metals' empty p shells aren't projected on, so their neighbours' counts and shares take in part of that weight.", "The d shell of Y is wide enough to take in part of the neighbours' states, so its weight in the filled states can be too high.", "The remaining notes are on the crystal's structure and ground state.", "A measured crystal that otherwise matches it is reported with a distortion to a lower symmetry, which the calculated one lacks.", "In a wide-gap oxide of Ti, V, Nb, Ta, Mo or W, the gap in r²SCAN is typically 0 to 15% below the measured edge of absorption, by our tests."], "structure": {"origin_choice": 2, "cell": {"a": 5.198, "c": 10.983}, "sites": [["Y", "4a", 0, 0.25, 0.125], ["Nb", "4b", 0, 0.25, 0.625], ["O", "16f", 0.1774, 0, 0.2853]], "relaxed_in": "r²SCAN", "starting_structure": "a calculated one from the Materials Project"}, "values": {"filled_shells": {"Y 4d": {"electrons_per_atom": 1.1, "centre_eV": -2.85, "lower_mark_eV": -4.2, "upper_mark_eV": -1.0}, "Nb 4d": {"electrons_per_atom": 2.6, "centre_eV": -3.36, "lower_mark_eV": -4.3, "upper_mark_eV": -1.8}, "O 2p": {"electrons_per_atom": 4.9, "centre_eV": -2.1, "lower_mark_eV": -4.0, "upper_mark_eV": -0.4}}, "shares_within_0.3_eV_of_the_valence_band_top_percent": {"O 2p": 96, "Y 4d": 1, "Nb 4d": 1, "the rest": 2}, "shares_within_0.3_eV_of_the_conduction_band_bottom_percent": {"Nb 4d": 70, "O 2p": 17, "Y 4d": 9, "the rest": 4}, "shares_of_the_highest_filled_state_percent": {"O 2p": 98, "the rest": 1}, "shares_of_the_lowest_empty_state_percent": {"Nb 4d": 71, "O 2p": 14, "Y 4d": 12, "the rest": 3}}, "ground_state": {"method": "r²SCAN", "program": "our DFT code", "energy_above_hull_meV_per_atom": 0, "magnetic_order": "none"}, "run_times": {"this_property": ["Our DFT code, r²SCAN single point with density of states (12 atoms, 6×6×6 k-mesh, 12×12×12 k-mesh for the density of states): 18 s on 16 vCPUs (Intel Xeon)."]}}